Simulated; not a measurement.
{"formula": "Ba2AlUO6", "space_group": "Fm-3m", "property": "effective masses", "method": {"name": "r²SCAN+U without spin–orbit coupling or phonons, as the bare bands' conductivity masses, averaged over each edge's carriers at 300 K", "program": "The DFT code and BoltzTraP2 26.3.1"}, "notes": ["The distance to the next band is the least at one k-point, among the states within 0.1 eV of the edge.", "The masses are averaged over magnetic domains.", "The moments are held in their order, which a real crystal may have lost at 300 K. Another order, even of nearly the same energy, can halve or double a heavy mass.", "Values are capped at 50 mₑ. A heavier mass is only rough, and the interpolation's noise can make it far too light.", "These masses can depend strongly on the U, and with the same U two codes differed by a quarter in one of our tests. Real carriers in such a crystal may hop as small polarons, which are left out.", "In reality an actinide's 5f bands are much changed by spin–orbit coupling and by correlation, which are left out, so the figures for any edge that is made of them are only a rough guide.", "The remaining notes are on the crystal's structure and ground state.", "The ground state's moments on uranium are the spins alone, without the orbital moments that spin–orbit coupling brings. The real moments on uranium, and their order, may be quite different, or they may vanish.", "In our tests on UO₂, CeO₂ and CeF₃, the gap in r²SCAN+U was about 1 to 3 eV too narrow (against the measured gaps in Chen and Kaltsoyannis, J. Phys. Chem. C 126, 11426, 2022; Lukens et al., Chemical Science, 2023; and Itoh et al., Journal of Luminescence, 2009).", "With spin–orbit coupling a gap in r²SCAN+U is usually too narrow, so it needn't be nearer the real one than the gap without.", "r²SCAN+U can choose the wrong magnetic order, or give one to a crystal that really has none."], "caution": "Some of these results are doubtful; see the notes after them.", "values": {"electron_mass_mₑ": 4.7, "electron_density_of_states_mass_mₑ": 9.6, "effective_density_of_conduction_states_at_300_K_per_cm3": 7.5e+20, "distance_to_the_next_conduction_band_of_its_spin_eV": 0.06, "hole_mass_mₑ": "over 50", "hole_density_of_states_mass_mₑ": 34, "effective_density_of_valence_states_at_300_K_per_cm3": 5.1e+21, "distance_to_the_next_valence_band_of_its_spin_eV": 0.94}, "structure": {"cell": {"a": 8.235}, "sites": [["Ba", "8c", 0.25, 0.25, 0.25], ["Al", "4a", 0, 0, 0], ["U", "4b", 0.5, 0.5, 0.5], ["O", "24e", 0.2378, 0, 0]], "relaxed_in": "r²SCAN+U (U = 1 eV on uranium)", "starting_structure": "a calculated one from the Alexandria database"}, "ground_state": {"method": "r²SCAN+U", "program": "dft", "energy_above_hull_meV_per_atom": 0, "magnetic_order": "antiferromagnetic"}, "notes_on_the_results": {"notes": ["Holes: 360 mₑ in all directions. Their density-of-states mass, with all bands and valleys, is 34.4 mₑ. At the edge's own wavevector, the next band of its spin lies 0.99 eV lower. Among the states within 0.1 eV of the edge, that vertical distance falls to about 0.94 eV.", "The magnetic cell is twice as large as the crystal's primitive cell. That folds the bands, so the next band can be the same one, brought from another wavevector."], "on_the_method": {"known_error": "We have no test on magnets or on bands as narrow as its electrons' and holes', whose masses depend strongly on the functional and the U, and whose real carriers often hop as small polarons."}}, "run_times": {"this_property": ["r²SCAN+U single point with band energies, 6 runs (20 atoms, 256 k-points, spin-polarised): from 30 s (bands at 1 k-point) to 2.9 min (bands at 320 k-points) on 16 vCPUs (Intel Xeon), summing to 8.4 min.", "BoltzTraP2, band interpolation and Boltzmann transport (20 atoms, 20 bands, 163 irreducible k-points): 8 s on 4 vCPUs (AMD EPYC).", "Together these used 2.3 vCPU-hours."]}}